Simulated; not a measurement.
{"fragment": "cyclo[CH2CH2CHCHCH]", "formula": "C5H7", "face": "Al₃Ta(110)", "about": "Part of a network of reactions for the thermal atomic layer deposition of Al3Ta on itself. The slab was cut from the crystal at rev-vdW-DF2's lattice (a = 3.846, c = 8.550 Å), and is 8.1 Å thick, with its lowest 57% of atoms held and Al outermost. In rev-vdW-DF2 it had the lowest surface energy of 23 endings of 9 low-index faces that aren't polar, each in its smallest cell, at chemical potentials midway between those of the film's equilibria with its two neighbouring solids. In rev-vdW-DF2's tests of this slab with Cl, CO and an adatom, a finer k-mesh than the energies' moved an energy of adsorption by up to 0.01 eV (0.7%), a wider cell (where the site was the same) by 0.01 eV (0.6%), and more held layers by 0.04 eV (2.3%), where the percentages are of those energies' mean size.", "method": "Plane-wave PAW DFT. rev-vdW-DF2 made the structures and vibrations, from starts that learned potentials proposed, and r²SCAN+rVV10, optB88-vdW and RPBE are single points on those structures. optB88-vdW is close kin to rev-vdW-DF2, so their agreement shows little, and RPBE has no dispersion, so it binds large fragments too weakly. A star marks what is adsorbed. Each fragment is alone in its cell on a clean face, where a film that grows is crowded and rough. Energies are electronic, with no zero-point energy unless they say so. The slab is Al66Ta18, with its lowest 48 atoms held, in a cell of 1.40 nm² by 25 Å, with a dipole correction. Its k-mesh is 2×2 shifted for structures and 3×3 for energies, which are extrapolated from a Gaussian smearing of 0.2 eV. Each energy had a search for lower electronic states. rev-vdW-DF2's also tested for a magnet, and the other methods have spin only where it found one. Free molecules and solids were relaxed in rev-vdW-DF2 too, in cells and meshes of their own, and each method has one cutoff for them and the slab. Atoms count as bonded within 1.22 times the sum of their covalent radii plus 0.1 Å, and hollows of different stacking aren't told apart. Wavenumbers are with the slab held still, so by the reduced mass the stretch of a bond to one of its atoms is too low, by up to about half where that atom is much the lighter.", "search": "The learned potential PET-MAD relaxed 112 starts, which were made by docking it at random sites. It then tried 96 changes to the lowest. Another learned potential relaxed 144 more starts. DFT relaxed 5 of the proposed structures. Its state came from none of those searches' starts, but from a second search or a saddle's descent.", "known_errors": ["Against 9 binding energies of H, O and small molecules on Ru, Rh and Ir, derived from measurements, the mean absolute error was 0.33 eV (29% of the mean size) in rev-vdW-DF2, 0.49 (43%) in r²SCAN+rVV10, 0.33 (29%) in optB88-vdW and 0.29 (25%) in RPBE. In rev-vdW-DF2, all of them were too strong. RPBE's error is mostly that of NH₃ and two alkanes, which it binds too weakly or not at all. In rev-vdW-DF2, 7 differences between them of over 0.2 eV (0.61 on average) were 25% off, and 100% had the right sign. So rev-vdW-DF2 missed our pass mark (0.2 eV and 25%, with differences under 50% off and 85% right in sign). Trends between faces are barely tested. No measured case had a halogen, a precursor or a large ligand, or was on Mo or a compound.", "A random 75 early fragments were searched again, about three times as hard and from another seed. In rev-vdW-DF2 that found a state over 0.1 eV lower (3% of a mean formation energy) in 6 of them, by at most 0.8 eV. The larger ones among them had had about 50 to 65 starts on PET-MAD, where later ones have 112."], "first_starts_that_became_something_else_on_PET-MAD": {"[CH]1[CH]2[CH2][CH2][CH]12*": 1}, "formation_energy_eV": {"reaction": "5 CH4(g) → cyclo[CH2CH2CHCHCH]* + 6.5 H2(g)", "rev-vdW-DF2": 4.34, "r²SCAN+rVV10": 5.01, "optB88-vdW": 4.28, "RPBE": 5.72, "range": "1.44 eV, 30% of their mean size (0.73 eV without RPBE)", "signs": "agree"}, "in_rev-vdW-DF2": {"bonded": "C to 1 Al (×2)", "bonds_to_the_slab_Å": {"C3–Al(s)": [2.2], "C11–Al(s)": [2.19]}, "own_bonds_Å": {"C1–C3": 1.42, "C3–C5": 1.53, "C5–C8": 1.56, "C1–C11": 1.42, "C8–C11": 1.53}, "bader_charge_e": -0.83, "bader_charges_e": {"C1": -0.1, "C3": -0.43, "C5": 0.04, "C8": 0.04, "C11": -0.43}, "work_function_eV": {"clean": 4.01, "with_it": 3.84}, "largest_move_of_a_slab_atom_Å": 0.18, "wavenumbers_cm-1": "72 76 86 164 183 234 249 487 654 729 744 787 827 876 879 931 990 992 1044 1047 1139 1207 1218 1248 1261 1352 1402 1433 1439 2911 2914 2937 2956 3043 3048 3064", "poses_and_their_eV_above_it_on_the_structures_mesh": [["C to 1 Al (×2)", 0.0], ["C to 1 Al (×2)", 0.16], ["C to 1 Al", 0.37]], "structure_Å": "C1 0.00 0.00 2.33; H2 0.00 -1.09 2.20; C3 -1.18 0.79 2.36; H4 -2.12 0.32 2.66; C5 -0.78 2.17 2.88; H6 -1.18 2.32 3.90; H7 -1.18 2.99 2.26; C8 0.78 2.18 2.88; H9 1.17 3.00 2.26; H10 1.18 2.33 3.89; C11 1.18 0.79 2.36; H12 2.12 0.33 2.67; Al(s) -1.39 0.76 0.17; Al(s) 1.40 0.77 0.17"}, "run_times": ["a search for a fragment's poses with the learned potential PET-MAD (96 atoms): 614 s on 16 vCPUs (AMD EPYC).", "relaxations with a learned potential, and not DFT (96 atoms): 23 s on one shared H100.", "rev-vdW-DF2 relaxation of a slab, 6 runs (84 to 96 atoms): 35 to 566 s each on 16 vCPUs (AMD EPYC, Intel Xeon).", "rev-vdW-DF2 single point on a slab, with a search for lower electronic states, 3 runs (84 to 96 atoms): 18 to 240 s each on 16 vCPUs (AMD EPYC).", "r²SCAN+rVV10 single point on a slab, with a search for lower electronic states, 2 runs (84 to 96 atoms): 111 to 126 s each on 16 vCPUs (AMD EPYC).", "optB88-vdW single point on a slab, with a search for lower electronic states, 2 runs (84 to 96 atoms): 29 to 170 s each on 16 vCPUs (AMD EPYC, Intel Xeon).", "RPBE single point on a slab, with a search for lower electronic states, 2 runs (84 to 96 atoms): 28 to 107 s each on 16 vCPUs (AMD EPYC, Intel Xeon).", "rev-vdW-DF2 force constants of an adsorbate by finite differences in the DFT code, 2 runs (96 atoms): 555 to 559 s each on 16 vCPUs (AMD EPYC)."]}